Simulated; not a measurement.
{"formula": "KCuO2", "space_group": "Cmcm", "property": "lattice thermal conductivity", "of": {"temperature_K": 600}, "method": {"name": "the phonons' Boltzmann equation with three-phonon, four-phonon and isotope scattering, and wave-like tunnelling between branches, on forces from r²SCAN", "program": "The DFT code, phono3py 4.13 and FourPhonon 1.3, with our own scripts for the force constants", "known_error": "In our test of r²SCAN near 300 K on 7 crystals with such strongly damped phonons, it was typically a factor of 1.4 from the measured value, and mostly too low."}, "notes": ["The conductivity is a mean over directions, for the perfect lattice as it is at 0 K, whether or not that survives to this temperature.", "The force constants were fitted to the forces in 140 randomly displaced supercells, with Born charges found by perturbation theory with r²SCAN.", "The strongest bonds set the cubic forces' share, which says little of a loosely held atom.", "The carriers' medians are weighted by the heat that each mode carries, and that of the free path needn't be the product of the other two. These medians follow whichever modes still carry the heat, so more scattering can raise them.", "The carriers' speed along a direction is only its part that way, and the figures that name no direction are of the mean.", "Branches are counted from the lowest at each wavevector.", "The phonons' mesh has 1,430 wavevectors, and a listed mode's share of the heat is that of all its equivalent wavevectors together. The modes nearest Γ also stand for the longer waves that the mesh misses, so their shares, and those of the lowest frequencies, depend on the mesh. The four-phonon rates are sampled at random, so the lifetime and share of a mode that is scattered mostly that way can be far off.", "Tunnelling between branches is in the conductivity, and is left out of the shares of the heat and of the medians.", "Wavevectors q are in the reciprocal axes of the conventional cell. After ≡ comes the shortest equivalent one.", "The remaining notes are on the crystal's structure and ground state.", "In our tests on oxides and fluorides of Cu or Ag that is beyond divalent, the gap in r²SCAN was typically 45 to 65% narrower than HSE06's, which may itself be too wide."], "caution": "Some of these results are doubtful; see the notes after them.", "structure": {"cell": {"a": 4.419, "b": 11.592, "c": 5.393}, "sites": [["K", "4c", 0, 0.1981, 0.25], ["Cu", "4c", 0, 0.4977, 0.25], ["O", "8f", 0, 0.3949, -0.0044]], "relaxed_in": "r²SCAN", "starting_structure": "a measured one from the Crystallography Open Database"}, "values": {"conductivity_W_per_m_K": 3.0, "conductivity_by_axis_W_per_m_K": {"a": 0.89, "b": 1.5, "c": 6.7}, "isotopically_pure_conductivity_W_per_m_K": 3.0, "conductivity_in_100_nm_grains_W_per_m_K": 2.8, "conductivity_by_axis_within_one_100_nm_grain_W_per_m_K": {"a": 0.71, "b": 1.3, "c": 6.4}, "frequency_below_which_heat_is_carried_in_100_nm_grains_cm-1": {"50%": 167, "90%": 371}, "percent_of_heat_by_the_lowest_three_branches_in_100_nm_grains": 40, "lattice_thermal_diffusivity_mm2_per_s": 1.3, "isochoric_heat_capacity_MJ_per_m3_K": 2.24, "heat_carriers": {"median_free_path_nm": 3.2, "median_speed_km_per_s": 3.6, "median_lifetime_ps": 0.74, "percent_of_heat_capacity_that_carries_half_the_heat": 6.6}, "heat_carriers_along_the_best_direction": {"median_speed_km_per_s": 3.9, "median_lifetime_ps": 0.62, "percent_of_heat_capacity_that_carries_half_the_heat": 5.6}, "heat_carriers_along_the_worst_direction": {"median_speed_km_per_s": 1.4, "median_lifetime_ps": 4.2, "percent_of_heat_capacity_that_carries_half_the_heat": 0.51}, "frequency_below_which_heat_is_carried_cm-1": {"50%": 138, "90%": 359}, "percent_of_heat_by_frequency_cm-1": {"0 to 100": 43, "100 to 200": 14, "200 to 300": 25, "300 to 400": 9, "400 to 500": 0, "500 to 600": 3, "600 to 700": 6}, "percent_of_heat_by_branch": {"1": 11, "2": 16, "3": 16, "4": 2, "5": 3, "6": 1, "7 to 24": 50}, "modes_that_carry_the_most_heat": [{"branch": 3, "at": "q = (1/13, 0, 1/11)", "equivalent_wavevectors": 4, "frequency_cm-1": 46, "speed_km_per_s": 7.2, "lifetime_ps": 5.6, "percent_of_heat": 1.5}, {"branch": 2, "at": "q = (1/13, 0, 0)", "equivalent_wavevectors": 2, "frequency_cm-1": 10, "speed_km_per_s": 1.8, "lifetime_ps": 130, "percent_of_heat": 1.2}, {"branch": 3, "at": "q = (0, 0, 1/11)", "equivalent_wavevectors": 2, "frequency_cm-1": 45, "speed_km_per_s": 7.5, "lifetime_ps": 7.2, "percent_of_heat": 1.2}, {"branch": 3, "at": "q = (0, 1/5, 0)", "equivalent_wavevectors": 2, "frequency_cm-1": 30, "speed_km_per_s": 5.1, "lifetime_ps": 14, "percent_of_heat": 1.1}, {"branch": 2, "at": "q = (1/13, 1/5, 1/11)", "equivalent_wavevectors": 8, "frequency_cm-1": 33, "speed_km_per_s": 3.6, "lifetime_ps": 9.0, "percent_of_heat": 1.0}, {"branch": 3, "at": "q = (1/13, 1/5, 1/11)", "equivalent_wavevectors": 8, "frequency_cm-1": 51, "speed_km_per_s": 6.5, "lifetime_ps": 2.7, "percent_of_heat": 1.0}, {"branch": 3, "at": "q = (1/13, 1/5, 0)", "equivalent_wavevectors": 4, "frequency_cm-1": 34, "speed_km_per_s": 4.6, "lifetime_ps": 9.1, "percent_of_heat": 1.0}, {"branch": 3, "at": "q = (1/13, 0, 0)", "equivalent_wavevectors": 2, "frequency_cm-1": 17, "speed_km_per_s": 2.9, "lifetime_ps": 34, "percent_of_heat": 0.9}], "heat_capacity_weighted_anharmonic_linewidth_percent_of_frequency": 6.0, "that_linewidth_without_four_phonon_scattering_percent": 3.8, "cubic_forces_at_classical_thermal_displacements_percent_of_harmonic": 23, "four_phonon_percent_of_heat_carrying_phonons_scattering": 27, "tunnelling_percent_of_conductivity": 11}, "ground_state": {"method": "r²SCAN", "program": "dft", "energy_above_hull_meV_per_atom": 0, "magnetic_order": "none"}, "notes_on_the_results": {"notes": ["The conductivity would be 45% higher without four-phonon scattering, and 3% lower in the relaxation-time approximation.", "Our own correction for the longest sound waves, which phono3py's mesh samples poorly, gives 4% of the conductivity.", "The grains' walls are taken to scatter every phonon. The conductivity in grains includes 0.33 W/(m K) of tunnelling, which was calculated again with the walls' scattering added to the modes' widths. The values by axis within one grain include tunnelling.", "Tunnelling isn't calculated again for the mean values without four-phonon scattering and with one isotope of each element, but is held at 0.33 W/(m K).", "By the fitted force constants, the lowest optical mode at Γ is 90 cm⁻¹, moving the atoms mostly along a, with 62% of its kinetic energy on O and 37% on K; and the lowest mode of the waves that double the cell, at the zone-boundary point q = (1, 0, 0) ≡ (0, 1, 0), is 44 cm⁻¹, moving the atoms mostly along a, with 55% of its kinetic energy on Cu, 26% on O and 18% on K. A mode can be low because its atoms are heavy, so these shares needn't show which atom is held most loosely.", "At 600 K its phonons are strongly damped. Heat then also shifts their frequencies, which is left out, and can change the value by a third or more.", "A separate calculation of its harmonic spectrum, by frozen waves, found no imaginary mode at its own wavevectors.", "The remaining notes are on the crystal's structure and ground state.", "Learned potentials relaxed some other structures of this formula and put them higher, and DFT didn't calculate them, so one may still be lower."]}, "run_times": {"this_property": ["Drawing of randomly displaced supercells: 2 s on 4 vCPUs (AMD EPYC).", "r²SCAN single point, 108 runs: from 13 s (24 atoms, 12 k-points) to 35 s (40 atoms, 9 k-points) on 4 vCPUs (AMD EPYC), summing to 42 min.", "r²SCAN single point, 36 runs: from 9 s (32 atoms, 18 k-points) to 27 s (40 atoms, 40 k-points) on 16 vCPUs (AMD EPYC), summing to 7.4 min.", "r²SCAN DFPT permittivity and Born charges with their ground state (8 atoms, 120 k-points, further k-points of its own for the field's response): 8 s on 16 vCPUs (AMD EPYC).", "phono3py and FourPhonon, phonon Boltzmann transport with three-phonon scattering and randomly sampled four-phonon processes, after a fit of force constants to given forces (8 atoms, 1,430 three-phonon q-points): 3.2 min on 16 vCPUs (Intel Xeon).", "Together these used 5.7 vCPU-hours."]}}